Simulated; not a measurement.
{"formula": "Sr2IrAu3Ga4", "space_group": "P-4m2", "property": "Bader charges", "method": {"name": "r²SCAN, with Bader's analysis of the density", "program": "our DFT code", "known_error": "In our tests on over 100 crystals, our DFT code's and VASP's mean charges of an element differed by 0.01 e in the median, and by about 0.3 e at most, in perchlorates, where our DFT code's match a calculation with all the electrons."}, "notes": ["Sites are numbered by element in the order of the structure's list, and are given only where an element's atoms differ by 0.05 e or more.", "A Bader charge is not an oxidation state: in a salt it's usually smaller, and in an alloy it also counts how the atoms share the space.", "Our own script averages the atoms' charges, and gives any maximum of the density on a bond between two like atoms of a non-metal or metalloid to those atoms.", "Electrons between the atoms, as in an electride, count as an atom's unless the density has a maximum there.", "The values leave out spin–orbit coupling."], "values": {"mean_charges_e": {"Sr": 1.43, "Ir": -0.96, "Au": -1.11, "Ga": 0.35}, "charges_of_unlike_sites_e": {"Au1": -0.79, "Au2": -1.26}, "mean_basin_volumes_Å3": {"Sr": 18.2, "Ir": 24.6, "Au": 26.4, "Ga": 16.2}}, "structure": {"cell": {"a": 4.321, "c": 10.992}, "sites": [["Sr", "2g", 0, 0.5, 0.2475], ["Ir", "1a", 0, 0, 0], ["Au", "1b", 0.5, 0.5, 0], ["Au", "2g", 0, 0.5, 0.638], ["Ga", "1c", 0.5, 0.5, 0.5], ["Ga", "1d", 0, 0, 0.5], ["Ga", "2g", 0, 0.5, 0.8764]], "relaxed_in": "r²SCAN", "starting_structure": "a calculated one from the Alexandria database"}, "ground_state": {"method": "r²SCAN", "program": "our DFT code", "energy_above_hull_meV_per_atom": 36, "magnetic_order": "none"}, "run_times": {"this_property": ["Our DFT code, r²SCAN single point with Bader charges (10 atoms, 432 k-points): 38 s on 4 vCPUs (AMD EPYC)."]}}